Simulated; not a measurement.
{"formula": "Li2Pt(IO3)6", "space_group": "P3", "property": "point defect", "of": {"defect": "Pt on Li's site", "site": ["Li", "1b", "1/3", "2/3", 0.4549]}, "method": {"name": "HSE06 supercell at one k-point, with the atoms held where r²SCAN left them after a search in PBEsol, and corrected for its size", "program": "VASP 6.6.1, with our DFT code for the band gap and the permittivities, and pydefect 0.10.1 for the correction"}, "notes": ["Where Pt has a partly filled d or f shell, its levels are less sure, since its structures and spins come from semilocal functionals, and a hybrid too can misplace such a shell.", "Each charge's spin was chosen at a k-point that splits degenerate levels, and in PBEsol unless another came close there, so a higher one may be the true one. Only the nearest neighbours are listed, so longer bonds may be left out.", "The remaining notes are on the crystal's structure and ground state.", "In our tests on compounds of Rh, Ir, Pd, Pt or Au with oxygen or a halogen, the gap in r²SCAN was typically 30 to 50% narrower than HSE06's, which may itself be too wide."], "caution": "Some of these results are doubtful; see the notes after them.", "structure": {"cell": {"a": 9.285, "c": 5.289}, "sites": [["Li", "1a", 0, 0, 0], ["Li", "1b", "1/3", "2/3", 0.4549], ["Pt", "1c", "2/3", "1/3", 0.553], ["I", "3d", 0.0072, 0.3612, 0.9132], ["I", "3d", 0.3048, 0.3024, 0.4236], ["O", "3d", 0.057, 0.2149, 0.7768], ["O", "3d", 0.1135, 0.5337, 0.6994], ["O", "3d", 0.1717, 0.7229, 0.2343], ["O", "3d", 0.2189, 0.1233, 0.2195], ["O", "3d", 0.463, 0.2088, 0.7655], ["O", "3d", 0.5294, 0.3875, 0.3231]], "relaxed_in": "r²SCAN", "starting_structure": "a guess, made by putting other elements into another crystal's structure, and relaxing or resizing it with learned potentials"}, "values": {"host_band_gap_eV": 3.54, "stable_charges": [3, 2, 1, 0], "further_charges_may_be_stable": true, "transition_levels": [{"charges": "+3/+2", "above_valence_band_eV": 1.29, "below_conduction_band_eV": 2.25}, {"charges": "+2/+1", "above_valence_band_eV": 1.48, "below_conduction_band_eV": 2.05}, {"charges": "+1/0", "above_valence_band_eV": null, "below_conduction_band_eV": null}]}, "ground_state": {"method": "r²SCAN", "program": "our DFT code", "energy_above_hull_meV_per_atom": 0, "magnetic_order": "none"}, "notes_on_the_results": {"notes": ["Charges from +4 to +1 were calculated, in a supercell of 81 atoms whose images lie 10.7 Å apart. There, at one mean-value k-point, away from Γ, VASP relaxed 15 defect structures with PBEsol, and then, with r²SCAN, the best at each charge that the defect held. A relaxation stops, often at its first step in the second functional, once it is predicted to gain under 4 meV more in the first or 8 meV in the second, and that gain is counted. One that runs out of steps may have up to 50 meV left. The size correction (after Kumagai and Oba) uses a static permittivity of 7.0 to 9.1 by axis. Of two sites it is on the one that is lowest at a charge of +3, by 0.25 eV in PBEsol. Its other charges were started only there, and on another site its levels may differ.", "VASP then ran HSE06 on three of the defect's structures and on the perfect cell, with the atoms held. Those are the states that were stable in r²SCAN or might become so, with any other spin that lay lowest in PBEsol but that neither of the two could hold, and the hybrid hasn't tested any other charge. The valence-band top is the perfect cell's highest level, moved by r²SCAN's step from its k-point to the true top, and the gap of 3.5 eV is HSE06's by our DFT code. These values leave out spin–orbit coupling, which narrows the ground state's gap by 0.04 eV.", "As the Fermi level rises through the gap, the defect's charge goes from +3 to +2, then +1, then 0. (+3/+2) lies 1.29 eV above the valence-band top and 2.25 eV below the conduction-band bottom. (+2/+1) lies 1.48 eV above the valence-band top and 2.05 eV below the conduction-band bottom. (+1/0) isn't settled: at a charge of 0, its electron might trap itself in so polar a crystal, and no distortion that would trap it was calculated. It isn't known whether the defect can turn negative.", "Counting from the valence-band top, the study from r²SCAN's energies, in the same gap, has (+3/+2) at 1.43 eV; (+2/+1) at 1.56 eV; (+1/0) not settled.", "At a charge of +3, it has 6 O at 2.03 Å, where Li had 6 O at 2.16 to 2.20 Å, and lies 0.4 Å off the site. At a charge of +2, with one unpaired electron and 69% of the atoms' spin on one Pt, it has 6 O at 2.04 to 2.30 Å, where Li had 6 O at 2.16 to 2.20 Å, and lies 0.3 Å off the site. At a charge of +1, it has 4 O at 2.03 Å, where Li had 6 O at 2.16 to 2.20 Å (of which 2 O are now 2.61 to 3.15 Å away), and lies 0.3 Å off the site, and one O atom has moved 1.0 Å away from the defect's site.", "The charge +2 is stable by only 0.09 eV, which is within this method's error, so it may not be stable at all. In such a compound of Pt, HSE06's gap may be too wide as well as too narrow, and the levels' depths err with it."], "on_the_method": {"known_error": "This sort of defect wasn't checked systematically, but donors' levels deeper than 0.1 eV were 0.3 eV from measured ones on average, and anion vacancies' 0.5 eV."}}, "run_times": {"this_property": ["Our DFT code, r²SCAN single point (27 atoms, 36 k-points): 47 s on 4 vCPUs (Intel Xeon).", "Our DFT code, HSE06 single point with band energies (27 atoms, 36 k-points, bands at 4 k-points): 3.2 min on 16 vCPUs (AMD EPYC).", "Our DFT code, r²SCAN single point with band energies (27 atoms, 48 k-points, bands at 4 k-points): 47 s on 4 vCPUs (Intel Xeon).", "Our DFT code, r²SCAN DFPT Γ-point phonons, permittivity and Born charges with their ground state (27 atoms, 36 k-points, further k-points of its own for the field's response): 3.4 min on 16 vCPUs (Intel Xeon).", "pydefect, finite-size charge corrections, 22 runs: 2 to 3 s each on 4 vCPUs, summing to 49 s.", "Its runs, timed or not, include those on the perfect crystal, and the semilocal search for the defect's structures."]}}